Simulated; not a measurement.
{"formula": "Rh2Ga5", "space_group": "C2/c", "property": "Bader charges", "method": {"name": "r²SCAN, with Bader's analysis of the density", "program": "our DFT code", "known_error": "In our tests on over 100 crystals, our DFT code's and VASP's mean charges of an element differed by 0.01 e in the median, and by about 0.3 e at most, in perchlorates, where our DFT code's match a calculation with all the electrons."}, "notes": ["Sites are numbered by element in the order of the structure's list, and are given only where an element's atoms differ by 0.05 e or more.", "A Bader charge is not an oxidation state: in a salt it's usually smaller, and in an alloy it also counts how the atoms share the space.", "Our own script averages the atoms' charges, and gives any maximum of the density on a bond between two like atoms of a non-metal or metalloid to those atoms.", "Electrons between the atoms, as in an electride, count as an atom's unless the density has a maximum there."], "caution": "The crystal's structure or ground state is in some doubt; see the notes after the results.", "structure": {"cell": {"a": 13.062, "b": 4.752, "c": 7.368, "beta": 103.77}, "sites": [["Rh", "8f", 0.1079, 0.1451, 0.0719], ["Ga", "4e", 0, 0.834, 0.25], ["Ga", "8f", 0.0798, 0.3484, 0.4207], ["Ga", "8f", 0.2297, 0.0698, 0.8465]], "relaxed_in": "r²SCAN", "starting_structure": "a calculated one from the Alexandria database"}, "values": {"mean_charges_e": {"Rh": -0.97, "Ga": 0.39}, "charges_of_unlike_sites_e": {"Ga1": 0.44, "Ga2": 0.33, "Ga3": 0.43}, "mean_basin_volumes_Å3": {"Rh": 18.7, "Ga": 14.7}}, "ground_state": {"method": "r²SCAN", "program": "our DFT code", "energy_above_hull_meV_per_atom": 12, "magnetic_order": "none"}, "notes_on_the_results": {"notes": ["The remaining notes are on the crystal's structure and ground state.", "Learned potentials relaxed some other structures of this formula and put them higher, and DFT didn't calculate them, so one may still be lower."]}, "run_times": {"this_property": ["Our DFT code, r²SCAN single point with Bader charges (14 atoms, 432 k-points): 29 s on 16 vCPUs (AMD EPYC)."]}}